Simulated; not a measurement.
{"formula": "LiBeN", "space_group": "P2_1/c", "property": "Seebeck coefficient against doping and temperature", "of": {"carriers": "holes"}, "method": {"name": "Boltzmann equation at a constant relaxation time, on HSE06's bands with spin–orbit coupling, as our own script fitted them to its levels and r²SCAN's", "program": "The DFT code and BoltzTraP2 26.3.1", "known_error": "In our only tests with gaps over 1 eV in r²SCAN, on three oxides and TiCoSb, whose gaps reach 2.2 eV, it fell short of all 14 measured coefficients, typically by a third."}, "notes": ["BoltzTraP2 interpolated the bands from 321 k-points that symmetry leaves distinct, and misses further points near the edges by about 1 meV.", "Each mass is that of one parabolic band with as many holes and the same conductivity or Seebeck coefficient.", "The values without an axis are for grains of all orientations side by side. In so low a symmetry the axes are the conductivity's principal ones, which are found anew at each doping and temperature.", "While one sign of carrier conducts, the coefficient depends on how the relaxation time changes with energy, and not on its length. The second set of values has scattering in proportion to the density of states, which in doped crystals missed measurements by more, nearly always falling short, and sometimes had the wrong sign.", "Doping only moves the Fermi level in the static crystal's bands, which is crude at 10²¹ per cm³. Phonon drag and polarons are left out, and whether the crystal can be so doped or so heated isn't calculated.", "The remaining notes are on the crystal's structure and ground state.", "The gap in r²SCAN is typically 20 to 30% too narrow, by our tests."], "caution": "Some of these results are doubtful; see the notes after them.", "values": {"net_doping_per_cm3": [1e+18, 1e+19, 1e+20, 1e+21], "seebeck_coefficient_microvolt_per_K": {"300 K": [661, 463, 265, 85], "600 K": [734, 536, 338, 151], "900 K": [788, 590, 393, 204]}, "seebeck_coefficient_with_scattering_by_density_of_states_microvolt_per_K": {"300 K": [642, 443, 246, 57], "600 K": [694, 496, 297, 98], "900 K": [730, 532, 334, 136]}, "seebeck_coefficient_by_axis_microvolt_per_K": {"best conducting": {"300 K": [655, 457, 259, 81], "600 K": [726, 528, 330, 144], "900 K": [780, 581, 384, 196]}, "second": {"300 K": [681, 483, 285, 95], "600 K": [750, 552, 354, 161], "900 K": [804, 606, 409, 218]}, "third": {"300 K": [666, 468, 269, 87], "600 K": [743, 545, 347, 160], "900 K": [798, 600, 402, 210]}}, "conductivity_over_relaxation_time_1e18_per_ohm_m_s": {"300 K": [0.013, 0.13, 1.3, 13], "600 K": [0.012, 0.12, 1.2, 12], "900 K": [0.011, 0.11, 1.1, 10]}, "conductivity_over_relaxation_time_by_axis_1e18_per_ohm_m_s": {"best conducting": {"300 K": [0.025, 0.25, 2.5, 25], "600 K": [0.023, 0.23, 2.3, 22], "900 K": [0.019, 0.19, 1.9, 18]}, "second": {"300 K": [0.0066, 0.066, 0.68, 8.5], "600 K": [0.0075, 0.075, 0.75, 7.7], "900 K": [0.007, 0.07, 0.7, 6.7]}, "third": {"300 K": [0.0065, 0.065, 0.66, 6.8], "600 K": [0.0067, 0.067, 0.67, 6.4], "900 K": [0.0061, 0.061, 0.6, 5.7]}}, "fermi_level_below_the_valence_band_top_eV": {"300 K": [-0.14, -0.08, -0.02, 0.09], "600 K": [-0.33, -0.21, -0.08, 0.07], "900 K": [-0.54, -0.36, -0.18, 0.02]}, "conductivity_mass_in_electron_masses": {"300 K": [2.2, 2.2, 2.2, 2.1], "600 K": [2.3, 2.3, 2.3, 2.4], "900 K": [2.6, 2.6, 2.6, 2.8]}, "seebeck_mass_in_electron_masses": {"300 K": [3.7, 3.7, 3.6, 3.0], "600 K": [3.2, 3.2, 3.2, 3.1], "900 K": [3.3, 3.3, 3.3, 3.3]}, "highest_power_factor_over_relaxation_time_1e10_W_per_m_K2_s": {"300 K": 12, "600 K": 27, "900 K": 42}, "doping_at_that_power_factor_per_cm3": {"300 K": 4e+20, "600 K": 1e+21, "900 K": 1e+21}, "seebeck_coefficient_at_that_power_factor_microvolt_per_K": {"300 K": 156, "600 K": 154, "900 K": 204}, "gap_of_these_bands_eV": 3.9}, "structure": {"cell": {"a": 4.518, "b": 4.722, "c": 5.777, "beta": 125.09}, "sites": [["Li", "4e", 0.1763, 0.042, 0.4119], ["Be", "4e", 0.4189, 0.6073, 0.6071], ["N", "4e", 0.3482, 0.6958, 0.3001]], "relaxed_in": "r²SCAN", "starting_structure": "a measured one from the Crystallography Open Database"}, "ground_state": {"method": "r²SCAN", "program": "dft", "energy_above_hull_meV_per_atom": 0, "magnetic_order": "none"}, "notes_on_the_results": {"notes": ["The bands are r²SCAN's, corrected by a fit to HSE06's own levels at 68 k-points. Near the edges the fit misses a point that is left out of it by about 4 meV, on average.", "The bands have a gap of 3.90 eV, against a gap of 3.25 eV in r²SCAN with spin–orbit coupling.", "Within 0.3 eV of their top, the valence bands have maxima at the zone-boundary point k = (0.5, 0, 0) (one valley). Here k is in the reciprocal axes of the conventional cell. Valleys with a barrier of under 15 meV between them count as one.", "The highest power factor is sought among the dopings of 10¹⁷ to 10²¹ per cm³ that give the coefficient the carriers' own sign, and leave the Fermi level within 0.5 eV of the gap. At 900 K it is still rising at one of those limits.", "The remaining notes are on the crystal's structure and ground state.", "Only estimates put some other structures of this formula higher, so one may still be lower. They rest partly on a stored DFT result in the DFT code's r²SCAN+rVV10, shifted by a fit to the scale of the DFT code's r²SCAN, and partly on structures that a learned potential relaxed, and DFT didn't."]}, "run_times": {"this_property": ["r²SCAN+SOC single point with band energies, 4 runs (12 atoms, 90 k-points): from 4 s (bands at 20 k-points) to 12 s (bands at 191 k-points) on 16 vCPUs (AMD EPYC), summing to 32 s.", "Gaussian-process model of a hybrid's correction to the bands, 3 runs: 2 s each on 4 vCPUs (AMD EPYC), summing to 6 s.", "HSE06+SOC single point with band energies, 2 runs (12 atoms, 48 k-points, light settings): 25 s (bands at 20 k-points) and 29 s (bands at 28 k-points) on 16 vCPUs (AMD EPYC).", "BoltzTraP2, band interpolation and Boltzmann transport (12 atoms, 7 bands, 321 irreducible k-points): 7 s on 4 vCPUs (AMD EPYC).", "BoltzTraP2, band interpolation and search for valleys (12 atoms, 7 bands, 321 irreducible k-points): 6 s on 4 vCPUs (AMD EPYC).", "Together these used 24 vCPU-minutes."]}}